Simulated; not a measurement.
{"series": "Capture at the (0/-1) level of Y_Al in α-Al₂O₃, alone and with a neighbouring defect", "what_changes": "the neighbour", "about": "These values are gathered from the members' own records, and the series may have further members that aren't given here. A pair of members is compared in the methods that have both. The methods disagree on it if two put it in opposite orders, each by more than any stated margin, and it's otherwise too close to tell if one is within that margin. Signs are counted likewise. A percentage is null where the mean size is within the margin. Agreement between methods doesn't show that they're right.", "quantities": [{"quantity": "the level above the valence band, in eV", "methods_and_checks": ["DFT, in supercells of 120 to 224 sites, with the screened hybrid HSE06, r²SCAN with 1/ε∞ of exact exchange (DD-r²SCAN), the middle-range hybrid HISS and plain r²SCAN. Each has its own band edges and its own curves, along the line between the two charges' minima. A small v is a vacancy. HSE06's levels passed their lab check, missing 55 measured ones, mostly in Si, Ge and GaN, by 0.13 eV on average (10% of the gap), while HISS's and r²SCAN's failed it. HSE06's differences within a host missed by 0.14 eV, nearly their own mean size, its only three in oxides were about 0.4 eV too shallow, and no gate oxide or silicon nitride was checked."], "members": [{"member": "Y_Al–v_Al", "note": "Its own record has further notes. The search for starts, in HSE06 or r²SCAN, met a state well under its own lowest Y_Al–v_Al(0), at this charge or another, in which the host had rearranged further or another defect had formed. That state wasn't taken as a start.", "HSE06": 1.36, "DD-r²SCAN": 2.44, "HISS": 1.89, "r²SCAN": 0.72}, {"member": "Y_Al–v_O", "HSE06": 6.91, "DD-r²SCAN": 7.99, "HISS": 7.65, "r²SCAN": 6.08}, {"member": "C_Al–Y_Al", "note": "Its own record has further notes. In C_Al–Y_Al(0), C has left its site. In C_Al–Y_Al(-1), C has left its site.", "HSE06": 4.88, "DD-r²SCAN": 6.11, "HISS": 5.63, "r²SCAN": 4.11}, {"member": "C_O–Y_Al", "note": "Its own record has further notes.", "HSE06": 3.91, "DD-r²SCAN": 5.07, "HISS": 4.61, "r²SCAN": 3.18}, {"member": "N_O–Y_Al", "note": "Its own record has further notes.", "HSE06": 3.27, "DD-r²SCAN": 4.47, "HISS": 3.97, "r²SCAN": 2.55}, {"member": "Mg_Al–Y_Al", "note": "Its own record has further notes.", "HSE06": 1.11, "DD-r²SCAN": 2.09, "HISS": 1.55, "r²SCAN": 0.53}, {"member": "Si_Al–Y_Al", "note": "0 is never the stable charge.", "HSE06": 5.96, "DD-r²SCAN": 7.16, "HISS": 6.69, "r²SCAN": 5.29}, {"member": "Cl_O–Y_Al", "note": "0 is never the stable charge. Its own record has further notes. The search for starts, in HSE06 or r²SCAN, met a state well under its own lowest Cl_O–Y_Al(-1), at this charge or another, in which the host had rearranged further or another defect had formed. That state wasn't taken as a start.", "HSE06": 7.79, "DD-r²SCAN": 9.0, "HISS": 8.58, "r²SCAN": 7.13}, {"member": "Ca_Al–Y_Al", "HSE06": 1.18, "DD-r²SCAN": 2.17, "HISS": 1.61, "r²SCAN": 0.62}, {"member": "Ga_Al–Y_Al", "note": "-1 is never the stable charge. Its own record has further notes.", "HSE06": 7.62, "DD-r²SCAN": 8.79, "HISS": 8.39, "r²SCAN": 6.79}, {"member": "Ge_Al–Y_Al", "note": "0 is never the stable charge. Its own record has further notes.", "HSE06": 5.19, "DD-r²SCAN": 6.38, "HISS": 5.85, "r²SCAN": 4.45}, {"member": "Y_Al–Y_Al", "HSE06": 7.86, "DD-r²SCAN": 9.01, "HISS": 8.65, "r²SCAN": 7.02}, {"member": "La_Al–Y_Al", "HSE06": 7.92, "DD-r²SCAN": 9.05, "HISS": 8.69, "r²SCAN": 7.05}], "agreement": {"margin": 0.03, "all methods": {"on_each_member's_sign": {"agree": 13, "disagree": 0}, "on_each_pair's_order": {"agree": 75, "disagree": 2, "too_close_to_tell": 1}}, "DD-r²SCAN against HSE06": {"on_each_member's_sign": {"agree": 13, "disagree": 0}, "on_each_pair's_order": {"agree": 77, "disagree": 0, "too_close_to_tell": 1}, "mean_difference": 1.14, "mean_absolute_difference_as_percent_of_the_mean_size": 22.7, "mean_absolute_difference_in_changes_between_members_as_percent_of_their_mean_size": 3.0}, "HISS against HSE06": {"on_each_member's_sign": {"agree": 13, "disagree": 0}, "on_each_pair's_order": {"agree": 78, "disagree": 0}, "mean_difference": 0.677, "mean_absolute_difference_as_percent_of_the_mean_size": 13.5, "mean_absolute_difference_in_changes_between_members_as_percent_of_their_mean_size": 4.4}, "r²SCAN against HSE06": {"on_each_member's_sign": {"agree": 13, "disagree": 0}, "on_each_pair's_order": {"agree": 75, "disagree": 2, "too_close_to_tell": 1}, "mean_difference": -0.726, "mean_absolute_difference_as_percent_of_the_mean_size": 14.5, "mean_absolute_difference_in_changes_between_members_as_percent_of_their_mean_size": 3.9}}}, {"quantity": "the mean of the two charges' relaxation energies, in eV", "methods_and_checks": ["DFT, in supercells of 120 to 224 sites, with the screened hybrid HSE06, r²SCAN with 1/ε∞ of exact exchange (DD-r²SCAN), the middle-range hybrid HISS and plain r²SCAN. Each has its own band edges and its own curves, along the line between the two charges' minima. A small v is a vacancy. These missed their lab check: 20 in HSE06, mostly in GaN, were too large by 0.17 eV on average (53% of their mean), as an offset and not a factor, though changes within a host were good to 28%."], "members": [{"member": "Y_Al–v_Al", "note": "Its own record has further notes. r²SCAN's rests on an extended curve.", "HSE06": 1.32, "DD-r²SCAN": 1.65, "HISS": 1.65, "r²SCAN": 0.89}, {"member": "Y_Al–v_O", "HSE06": 1.26, "DD-r²SCAN": 1.33, "HISS": 1.33, "r²SCAN": 1.24}, {"member": "C_Al–Y_Al", "note": "Its own record has further notes. In C_Al–Y_Al(0), C has left its site. In C_Al–Y_Al(-1), C has left its site.", "HSE06": 2.62, "DD-r²SCAN": 2.82, "HISS": 2.81, "r²SCAN": 2.59}, {"member": "C_O–Y_Al", "note": "Its own record has further notes.", "HSE06": 1.38, "DD-r²SCAN": 1.47, "HISS": 1.48, "r²SCAN": 1.34}, {"member": "N_O–Y_Al", "note": "Its own record has further notes.", "HSE06": 1.32, "DD-r²SCAN": 1.41, "HISS": 1.42, "r²SCAN": 1.26}, {"member": "Mg_Al–Y_Al", "note": "Its own record has further notes. HSE06's and r²SCAN's rest on an extended curve.", "HSE06": 1.37, "DD-r²SCAN": 1.61, "HISS": 1.6}, {"member": "Si_Al–Y_Al", "note": "0 is never the stable charge.", "HSE06": 1.8, "DD-r²SCAN": 1.91, "HISS": 1.92, "r²SCAN": 1.75}, {"member": "Cl_O–Y_Al", "note": "0 is never the stable charge. Its own record has further notes. In HSE06, DD-r²SCAN, HISS and r²SCAN the relaxation energy of Cl_O–Y_Al(-1) is from a calculated point that the curves leave out, where the carrier has partly spread.", "HSE06": 2.24, "DD-r²SCAN": 2.59, "HISS": 2.63, "r²SCAN": 2.03}, {"member": "Ca_Al–Y_Al", "HSE06": 1.29, "DD-r²SCAN": 1.57, "HISS": 1.55}, {"member": "Ga_Al–Y_Al", "note": "-1 is never the stable charge. Its own record has further notes. HSE06's, DD-r²SCAN's, HISS's and r²SCAN's rest on an extended curve.", "HSE06": 2.08, "DD-r²SCAN": 2.43, "HISS": 2.28, "r²SCAN": 2.0}, {"member": "Ge_Al–Y_Al", "note": "0 is never the stable charge. Its own record has further notes.", "HSE06": 1.72, "DD-r²SCAN": 1.85, "r²SCAN": 1.65}, {"member": "Y_Al–Y_Al", "note": "HSE06's, DD-r²SCAN's, HISS's and r²SCAN's rest on an extended curve.", "HSE06": 1.5, "DD-r²SCAN": 1.62, "HISS": 1.59, "r²SCAN": 1.47}, {"member": "La_Al–Y_Al", "note": "HSE06's, DD-r²SCAN's, HISS's and r²SCAN's rest on an extended curve.", "HSE06": 1.47, "DD-r²SCAN": 1.61, "HISS": 1.59, "r²SCAN": 1.38}]}, {"quantity": "the classical barrier to capturing an electron, in eV, where the level is in the gap and the curves give one under 2.5", "methods_and_checks": ["DFT, in supercells of 120 to 224 sites, with the screened hybrid HSE06, r²SCAN with 1/ε∞ of exact exchange (DD-r²SCAN), the middle-range hybrid HISS and plain r²SCAN. Each has its own band edges and its own curves, along the line between the two charges' minima. A small v is a vacancy. These missed their lab check: half of 16 in HSE06 were 0.12 to 2.3 eV where the measured activation energy is under 0.09, so a high one doesn't show that the real capture is slow."], "members": [{"member": "Y_Al–v_Al", "note": "Its own record has further notes. HSE06's is over 2.5."}, {"member": "Y_Al–v_O", "HSE06": 0.0, "HISS": 0.04, "r²SCAN": 0.01}, {"member": "C_Al–Y_Al", "note": "Its own record has further notes. In C_Al–Y_Al(0), C has left its site. In C_Al–Y_Al(-1), C has left its site.", "HSE06": 0.05, "r²SCAN": 0.02}, {"member": "C_O–Y_Al", "note": "Its own record has further notes. DD-r²SCAN's rests on an extended curve."}, {"member": "N_O–Y_Al", "note": "Its own record has further notes."}, {"member": "Mg_Al–Y_Al", "note": "Its own record has further notes. HSE06's is over 2.5."}, {"member": "Si_Al–Y_Al", "note": "0 is never the stable charge.", "HSE06": 0.01, "HISS": 0.07, "r²SCAN": 0.0}, {"member": "Cl_O–Y_Al", "note": "0 is never the stable charge. Its own record has further notes. DD-r²SCAN's rests on an extended curve."}, {"member": "Ca_Al–Y_Al", "note": "HSE06's is over 2.5."}, {"member": "Ga_Al–Y_Al", "note": "-1 is never the stable charge. Its own record has further notes. HSE06's, DD-r²SCAN's and r²SCAN's rest on an extended curve."}, {"member": "Ge_Al–Y_Al", "note": "0 is never the stable charge. Its own record has further notes."}, {"member": "Y_Al–Y_Al", "note": "HSE06's, DD-r²SCAN's and r²SCAN's rest on an extended curve.", "DD-r²SCAN": 0.04}, {"member": "La_Al–Y_Al", "note": "HSE06's, DD-r²SCAN's and r²SCAN's rest on an extended curve.", "DD-r²SCAN": 0.05}]}, {"quantity": "the classical barrier to capturing a hole, in eV, where the level is in the gap and the curves give one under 2.5", "methods_and_checks": ["DFT, in supercells of 120 to 224 sites, with the screened hybrid HSE06, r²SCAN with 1/ε∞ of exact exchange (DD-r²SCAN), the middle-range hybrid HISS and plain r²SCAN. Each has its own band edges and its own curves, along the line between the two charges' minima. A small v is a vacancy. These missed their lab check: half of 16 in HSE06 were 0.12 to 2.3 eV where the measured activation energy is under 0.09, so a high one doesn't show that the real capture is slow."], "members": [{"member": "Y_Al–v_Al", "note": "Its own record has further notes. HSE06's, DD-r²SCAN's, HISS's and r²SCAN's rest on an extended curve.", "HSE06": 0.0, "HISS": 0.02, "r²SCAN": 0.0}, {"member": "Y_Al–v_O", "note": "HSE06's is over 2.5."}, {"member": "C_Al–Y_Al", "note": "Its own record has further notes. In C_Al–Y_Al(0), C has left its site. In C_Al–Y_Al(-1), C has left its site. r²SCAN's rests on an extended curve."}, {"member": "C_O–Y_Al", "note": "Its own record has further notes. HSE06's and HISS's rest on an extended curve."}, {"member": "N_O–Y_Al", "note": "Its own record has further notes. r²SCAN's rests on an extended curve."}, {"member": "Mg_Al–Y_Al", "note": "Its own record has further notes. HSE06's, DD-r²SCAN's, HISS's and r²SCAN's rest on an extended curve.", "HSE06": 0.0, "HISS": 0.0, "r²SCAN": 0.03}, {"member": "Si_Al–Y_Al", "note": "0 is never the stable charge. HSE06's is over 2.5."}, {"member": "Cl_O–Y_Al", "note": "0 is never the stable charge. Its own record has further notes. HSE06's is over 2.5."}, {"member": "Ca_Al–Y_Al", "note": "HSE06's, DD-r²SCAN's and HISS's rest on an extended curve.", "HSE06": 0.01, "HISS": 0.01, "r²SCAN": 0.0}, {"member": "Ga_Al–Y_Al", "note": "-1 is never the stable charge. Its own record has further notes. HSE06's is over 2.5."}, {"member": "Ge_Al–Y_Al", "note": "0 is never the stable charge. Its own record has further notes. HSE06's is over 2.5."}, {"member": "Y_Al–Y_Al", "note": "HSE06's is over 2.5."}, {"member": "La_Al–Y_Al", "note": "HSE06's is over 2.5."}]}]}